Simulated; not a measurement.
{"step": "iPr-dad* → CH3CH(CH2)NCHCHNCH(CH3)CH3* + H*", "abbreviations": {"iPr-dad": "1,4-diisopropyl-1,4-diazabutadiene, C8H16N2"}, "face": "NiAl(100)", "about": "Part of a network of reactions for the thermal atomic layer deposition of NiAl on itself. The slab was cut from the crystal at rev-vdW-DF2's lattice (a = 2.881 Å), and is 8.6 Å thick, with its lowest 57% of atoms held and Al outermost. In rev-vdW-DF2 its surface energy is 26% above that of the lowest face that was tried, (110), at chemical potentials midway between those of the film's equilibria with its two neighbouring solids. In rev-vdW-DF2's tests of this slab with Cl, CO and an adatom, a finer k-mesh than the energies' moved an energy of adsorption by up to 0.02 eV (1.4%), a wider cell (where the site was the same) by 0.007 eV (0.4%), and more held layers by 0.03 eV (1.9%), where the percentages are of those energies' mean size.", "method": "Plane-wave PAW DFT in our DFT code. rev-vdW-DF2 made the structures and vibrations, from starts that learned potentials proposed, and r²SCAN+rVV10, optB88-vdW and RPBE are single points on those structures. optB88-vdW is close kin to rev-vdW-DF2, so their agreement shows little, and RPBE has no dispersion, so it binds large fragments too weakly. A star marks what is adsorbed. Each fragment is alone in its cell on a clean face, where a film that grows is crowded and rough. Energies are electronic, with no zero-point energy unless they say so. The slab is Al72Ni54, with its lowest 72 atoms held, in a cell of 1.49 nm² by 27.5 Å, with a dipole correction. Its k-mesh is 2×2 shifted for structures and 3×3 shifted for energies, which are extrapolated from a Gaussian smearing of 0.2 eV. Each energy had a search for lower electronic states. rev-vdW-DF2's also tested for a magnet, and the other methods have spin only where it found one. Wavenumbers are with the slab held still, so by the reduced mass the stretch of a bond to one of its atoms is too low, by up to about half where that atom is much the lighter. Reactants and products are each at their lowest found, and apart, from runs that aren't among those timed here. Free molecules and solids were relaxed in rev-vdW-DF2 too, in cells and meshes of their own, and each method has one cutoff for them and the slab. Atoms count as bonded within 1.22 times the sum of their covalent radii plus 0.1 Å, and hollows of different stacking aren't told apart.", "search": "The learned potential PET-MAD began 18 scans and 40 guesses with the bonds half made, and refined the lowest, which it also tried at 24 other places. Another learned potential climbed from 32 copies of the lowest tops. DFT tried 2 of the lowest paths, and a lower one may exist. Moves between sites and conformers are taken to be faster than the step. One calculator jumped between all these structures, which is the likely cause of any warning on its trajectory's energy.", "known_errors": ["Against 15 barriers of small molecules on Ru, Rh, Ir and NiAl, derived from measurements (three are those of functionals that match molecular beams, one of them RPBE), the mean absolute error was 0.41 eV (46% of the mean size) in rev-vdW-DF2, 0.50 (55%) in r²SCAN+rVV10, 0.35 (39%) in optB88-vdW and 0.16 (18%) in RPBE. On average rev-vdW-DF2 put the 7 from the gas 0.56 eV (77%) too low, the 5 splittings on the surface 0.29 eV (31%) too low and the 3 recombinations 0.28 eV (22%) too high. In rev-vdW-DF2, 29 differences between them of over 0.2 eV (0.87 on average) were 58% off, and 86% had the right sign. So rev-vdW-DF2 missed our pass mark (0.2 eV and 25%, with differences under 50% off and 85% right in sign). RPBE met it. Trends between faces are barely tested. No measured case had a halogen, a precursor or a large ligand, or was on Mo or a silicide.", "A random 162 steps were searched again on PET-MAD alone, about three times as hard and from another seed. In rev-vdW-DF2 its top was over 0.1 eV lower (about 14% of a typical barrier) in 24, and that much higher in 11. Only 10 of the lower ones were converged saddles that lead to the products, and those were at most 0.5 eV lower.", "As a test of the program alone, VASP made r²SCAN+rVV10 single points on the same structures for 1099 steps of smaller fragments without spin. Its barriers differed from our DFT code's by a mean 0.004 eV (0.6% of their mean size), and by at most 0.03."], "outcome": "The top is a saddle that was converged on DFT's forces, with a negative curvature along its mode. DFT relaxations from its two sides gave the structures before and after it. Those could stop at 0.05 eV/Å, so either may be a shelf and no true minimum.", "top_above_the_reactants_eV": {"rev-vdW-DF2": 1.31, "r²SCAN+rVV10": 1.3, "optB88-vdW": 1.41, "RPBE": 1.35, "range": "0.11 eV, 8% of their mean size (0.11 eV without RPBE)"}, "top_above_the_free_molecule_eV": {"rev-vdW-DF2": -2.85, "r²SCAN+rVV10": -3.17, "optB88-vdW": -2.93, "RPBE": -0.73, "range": "2.44 eV, 101% of their mean size (0.32 eV without RPBE)", "signs": "agree"}, "reaction_energy_eV": {"rev-vdW-DF2": -0.58, "r²SCAN+rVV10": -0.69, "optB88-vdW": -0.6, "RPBE": -0.53, "range": "0.16 eV, 27% of their mean size (0.11 eV without RPBE)", "signs": "agree"}, "rates": {"about": "By transition-state theory, at kT/h over the highest in free energy of the top and the two sides, with no tunnelling, diffusion or count of equivalent paths. Where two fragments meet, a constant is per site, and is to be multiplied by both coverages. The adsorbate's atoms vibrate harmonically on a rigid slab, with imaginary modes and those under 50 cm⁻¹ raised to that, which understates the entropy of what is loosely bound.", "°C": [200, 300, 400], "forward": {"rev-vdW-DF2_zero_point_change_to_the_top_eV": -0.13, "rev-vdW-DF2_prefactor_over_the_top_at_300_°C_per_s": "3.2e+12", "log10_rate_constant_per_s": {"rev-vdW-DF2": [-0.2, 2.1, 3.7], "r²SCAN+rVV10": [-0.1, 2.1, 3.7], "optB88-vdW": [-1.2, 1.2, 3.0], "RPBE": [-0.6, 1.7, 3.4], "range": [1.1, 0.9, 0.7], "range_without_RPBE": [1.1, 0.9, 0.7]}}, "backward": {"rev-vdW-DF2_zero_point_change_to_the_top_eV": -0.04, "rev-vdW-DF2_prefactor_over_the_top_at_300_°C_per_s": "9.1e+12", "log10_rate_constant_per_s": {"rev-vdW-DF2": [-6.9, -3.4, -0.9], "r²SCAN+rVV10": [-7.9, -4.2, -1.6], "optB88-vdW": [-8.1, -4.4, -1.7], "RPBE": [-6.7, -3.3, -0.8], "range": [1.4, 1.1, 0.9], "range_without_RPBE": [1.2, 1.0, 0.8]}}, "from_the_gas": {"about": "Of an ideal gas that is trapped at every collision, and then either leaves or takes this step, on 15 sites a nm².", "collisions_per_site_and_s_at_10_Pa": [6800.0, 6200.0, 5700.0], "log10_chance_per_collision": {"rev-vdW-DF2": [0.0, 0.0, 0.0], "r²SCAN+rVV10": [0.0, 0.0, 0.0], "optB88-vdW": [0.0, 0.0, 0.0], "RPBE": [0.0, -0.3, -1.1], "range": [0.0, 0.3, 1.1], "range_without_RPBE": [0.0, 0.0, 0.0]}}}, "in_rev-vdW-DF2": {"apart": {"iPr-dad*": "N to 2 Al (×2); C to 1 Al (×2)", "CH3CH(CH2)NCHCHNCH(CH3)CH3*": "C to 1 Al (×2); N to 1 Al; N to 2 Al", "H*": "H to 1 Al"}, "along_the_path": {"before": {"eV_against_the_top_on_the_structures_mesh": -1.19, "parting_C7–H10_Å": 1.1, "bonded": "N to 1 Al; C to 1 Al; N to 2 Al"}, "top": {"eV_against_the_top_on_the_structures_mesh": 0.0, "parting_C7–H10_Å": 1.44, "bonded": "C to 1 Al (×2); H to 1 Al; N to 1 Al; N to 2 Al"}, "after": {"eV_against_the_top_on_the_structures_mesh": -1.83, "parting_C7–H10_Å": 3.17, "bonded": "C to 1 Al (×2); H to 1 Al; N to 1 Al; N to 2 Al"}}, "at_the_top": {"bonds_to_the_slab_Å": {"C7–Al(s)": [2.3], "H10–Al(s)": [1.8], "N11–Al(s)": [1.95], "C14–Al(s)": [2.23], "N16–Al(s)": [2.0, 2.11]}, "own_bonds_Å": {"C1–C5": 1.53, "C5–C7": 1.56, "C5–N11": 1.48, "N11–C12": 1.32, "C12–C14": 1.43, "C14–N16": 1.49, "N16–C17": 1.51, "C17–C19": 1.53, "C17–C23": 1.53}, "bader_charge_e": -2.41, "bader_charges_e": {"C1": 0.03, "C5": 0.33, "C7": -0.37, "N11": -1.38, "C12": 0.52, "C14": -0.17, "N16": -1.43, "C17": 0.3, "C19": 0.01, "C23": 0.02}, "work_function_eV": {"clean": 4.24, "with_it": 3.42}, "largest_move_of_a_slab_atom_Å": 0.23, "wavenumbers_cm-1": "1287i 69 80 87 91 136 143 180 192 207 233 239 249 254 276 285 327 369 396 420 473 501 550 577 622 698 771 779 817 843 885 899 914 918 926 956 1002 1025 1059 1097 1104 1109 1141 1148 1194 1273 1285 1297 1328 1341 1348 1352 1360 1366 1383 1419 1434 1436 1440 1441 1449 1471 1518 2846 2883 2920 2922 2924 2937 2968 2979 2988 2989 2999 3002 3007 3009 3017", "structure_Å": "C1 0.00 0.00 4.06; H2 -0.03 -1.01 4.50; H3 -0.75 0.61 4.58; H4 1.00 0.43 4.24; C5 -0.27 -0.09 2.55; H6 0.49 -0.78 2.13; C7 -1.68 -0.70 2.28; H8 -2.47 0.00 2.56; H9 -1.75 -1.57 2.96; H10 -2.43 -1.57 1.42; N11 -0.03 1.20 1.88; C12 -0.63 2.28 2.36; H13 -1.40 2.16 3.13; C14 -0.46 3.61 1.85; H15 -1.05 4.33 2.43; N16 0.86 4.19 1.48; C17 1.59 4.73 2.69; H18 2.48 5.22 2.25; C19 0.82 5.80 3.45; H20 0.41 6.56 2.77; H21 1.50 6.30 4.15; H22 -0.01 5.37 4.04; C23 2.07 3.61 3.60; H24 2.65 2.85 3.04; H25 1.22 3.10 4.09; H26 2.72 4.02 4.39; Al(s) -1.71 -0.75 -0.02; Al(s) 0.37 1.23 -0.03; Al(s) -1.66 3.36 -0.01; Al(s) 0.38 5.38 -0.05; Al(s) 2.17 3.39 0.04"}}, "notes": ["Whatever has over nine atoms other than H is in a wider cell than the rest. Each energy is taken against its own cell's clean slab.", "No barrier was sought between the gas and its adsorbed state."], "run_times": ["a search for a fragment's poses with the learned potential PET-MAD (152 atoms): 1,000 s on 16 vCPUs (Intel Xeon).", "a search for a step's saddles with the learned potential PET-MAD (152 atoms): 1,521 s on 16 vCPUs (AMD EPYC).", "rev-vdW-DF2 search for a saddle and its ends in our DFT code, with the learned potential PET-MAD choosing the steps, 2 runs (152 atoms): 870 to 2,556 s each on 16 vCPUs (AMD EPYC, Intel Xeon).", "rev-vdW-DF2 relaxation of a slab in our DFT code (126 atoms): 69 s on 16 vCPUs (Intel Xeon).", "rev-vdW-DF2 single point on a slab in our DFT code, with a search for lower electronic states, 2 runs (126 atoms): 41 to 721 s each on 16 vCPUs (AMD EPYC).", "r²SCAN+rVV10 single point on a slab in our DFT code, with a search for lower electronic states, 2 runs (126 to 152 atoms): 311 to 782 s each on 16 vCPUs (Intel Xeon).", "optB88-vdW single point on a slab in our DFT code, with a search for lower electronic states, 2 runs (126 to 152 atoms): 84 to 259 s each on 16 vCPUs (AMD EPYC, Intel Xeon).", "RPBE single point on a slab in our DFT code, with a search for lower electronic states, 2 runs (126 to 152 atoms): 63 to 196 s each on 16 vCPUs (AMD EPYC, Intel Xeon).", "searches for saddles and their ends with a learned potential, and not DFT (152 atoms): 23 s on one shared H100.", "a run of our DFT code that needed more memory (152 atoms): 861 s on 16 vCPUs (Intel Xeon).", "rev-vdW-DF2 single point on a slab in our DFT code, with a search for lower electronic states (152 atoms): 389 s on 32 vCPUs (Intel Xeon).", "rev-vdW-DF2 force constants of an adsorbate by finite differences in our DFT code, 5 runs (152 atoms): 911 to 1,984 s each on 16 vCPUs (AMD EPYC, Intel Xeon)."]}